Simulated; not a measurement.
{"formula": "K3Sb", "space_group": "Fm-3m", "property": "point defect", "of": {"defect": "interstitial Li"}, "method": {"name": "r²SCAN+rVV10 supercell at one k-point, searched from several starting structures in PBEsol, corrected for its size, and set against HSE06's band edges", "program": "VASP 6.6.1, with our DFT code for the band edges and the permittivity, and pydefect 0.10.1 for the correction"}, "notes": ["The band edges are HSE06's, by our DFT code, 1.5 eV apart. Aligned by the mean electrostatic potential, HSE06's valence-band top lies 0.19 eV below r²SCAN+rVV10's, and its conduction-band bottom 0.11 eV below r²SCAN+rVV10's, whose gap is 1.39 eV with the supercell's settings. These values leave out spin–orbit coupling, which narrows the ground state's gap by 0.13 eV. Unless it is said below, a deep level stays put while those edges move, so its depth changes by that edge's shift.", "Only its likeliest places were calculated, so a lower one may have been missed.", "The remaining notes are on the crystal's structure and ground state.", "The gap in r²SCAN+rVV10 is typically 20 to 30% too narrow, by our tests.", "With spin–orbit coupling a gap in r²SCAN+rVV10 is usually too narrow, so it needn't be nearer the real one than the gap without."], "caution": "Some of these results are doubtful; see the notes after them.", "values": {"stable_charges": null, "transition_levels": null, "formation_energy_with_fermi_level_at_valence_band_top_eV": null, "formation_energy_with_fermi_level_in_mid_gap_eV": null}, "structure": {"cell": {"a": 8.382}, "sites": [["K", "4a", 0, 0, 0], ["K", "8c", 0.25, 0.25, 0.25], ["Sb", "4b", 0.5, 0.5, 0.5]], "relaxed_in": "r²SCAN+rVV10", "starting_structure": "a measured one from the Crystallography Open Database"}, "ground_state": {"method": "r²SCAN+rVV10", "program": "our DFT code", "energy_above_hull_meV_per_atom": 0, "magnetic_order": "none"}, "notes_on_the_results": {"notes": ["Charges from +1 to −1 were calculated, in a supercell of 48 atoms whose images lie 11.9 Å apart. There, at one mean-value k-point, away from Γ, VASP relaxed two defect structures with PBEsol, and then, with r²SCAN+rVV10, the best at each charge that the defect held. A relaxation stops, often at its first step in the second functional, once it is predicted to gain under 4 meV more in the first or 8 meV in the second, and that gain is counted. One that runs out of steps may have up to 50 meV left. The size correction (after Kumagai and Oba) uses a static permittivity of 14.3.", "The defect's levels aren't settled, since at a charge of +1 and −1 the whole cell rearranged. Started from the same rearrangement, the perfect supercell gains nothing that matters in PBEsol, so the rearrangement is the defect's own, and reaches too far for this cell.", "These further numbers aren't settled. A state at a charge of +1 isn't counted, since the whole cell rearranged. r²SCAN+rVV10 has only that state, and so no level. The formation energy in mid-gap is then 0.77 eV, under the conditions of growth that favour the defect most.", "Another form of this crystal is 1 meV per atom lower, so this one may be unstable to a distortion that this supercell can't hold."], "on_the_method": {"known_error": "This sort of defect wasn't checked systematically, but donors' levels deeper than 0.1 eV were 0.4 eV from measured ones on average, and anion vacancies' 0.6 eV; formation energies were 0.5 eV off for Schottky and Frenkel pairs, nearly all in halides, and a like calculation of neutral oxygen vacancies was 0.8 eV off."}}, "run_times": {"this_property": ["Our DFT code, r²SCAN single point, 2 runs (4 atoms): 6 s (4×4×4 k-mesh) and 6 s (7×7×7 k-mesh) on 4 vCPUs (AMD EPYC).", "Our DFT code, r²SCAN single point with band energies, 2 runs (4 atoms, 4×4×4 k-mesh): 5 s (bands at 2 k-points) and 7 s (bands at 32 k-points) on 4 vCPUs (AMD EPYC).", "Our DFT code, HSE06 single point (4 atoms, 5×5×5 k-mesh): 11 s on 16 vCPUs (AMD EPYC).", "Our DFT code, r²SCAN single point with band energies (4 atoms, 5×5×5 k-mesh, bands at 4 k-points): 5 s on 4 vCPUs (AMD EPYC).", "Our DFT code, r²SCAN DFPT Γ-point phonons, permittivity and Born charges with their ground state (4 atoms, 6×6×6 k-mesh, further k-points of its own for the field's response): 28 s on 4 vCPUs (AMD EPYC).", "pydefect, finite-size charge corrections, 3 runs: 2 s each on 4 vCPUs (Intel Xeon), summing to 6 s.", "Its runs, timed or not, include those on the perfect crystal, and any on an element, but not those behind its hull of competing phases."]}}